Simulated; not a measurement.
{"formula": "BaZnOTe", "space_group": "P6_3mc", "property": "Seebeck coefficient against doping and temperature", "of": {"carriers": "electrons"}, "method": {"name": "Boltzmann equation at a constant relaxation time, on HSE06's bands with spin–orbit coupling, as our own script fitted them to its levels and r²SCAN's", "program": "The DFT code and BoltzTraP2 26.3.1", "known_error": "In our only tests with gaps over 1 eV in r²SCAN, on three oxides and TiCoSb, whose gaps reach 2.2 eV, it fell short of all 14 measured coefficients, typically by a third. Our checks add no k-points between the lines that a note describes, so a value can occasionally be off by several times what they show, above all where many bands cross near an edge, as in a supercell."}, "notes": ["Each mass is that of one parabolic band with as many electrons and the same conductivity or Seebeck coefficient.", "The values without an axis are for grains of all orientations side by side.", "While one sign of carrier conducts, the coefficient depends on how the relaxation time changes with energy, and not on its length. The second set of values has scattering in proportion to the density of states, which in doped crystals missed measurements by more, nearly always falling short, and sometimes had the wrong sign.", "Doping only moves the Fermi level in the static crystal's bands, which is crude at 10²¹ per cm³. Phonon drag and polarons are left out, and whether the crystal can be so doped or so heated isn't calculated.", "The remaining notes are on the crystal's structure and ground state.", "The gap of an oxide of Zn, Cd, In or tetravalent Sn in r²SCAN+rVV10 is often half the real one.", "With spin–orbit coupling a gap in r²SCAN+rVV10 is usually too narrow, so it needn't be nearer the real one than the gap without."], "structure": {"cell": {"a": 4.306, "c": 12.624}, "sites": [["Ba", "2b", "1/3", "2/3", 0], ["Zn", "2b", "1/3", "2/3", 0.3008], ["O", "2b", "1/3", "2/3", 0.4503], ["Te", "2a", 0, 0, 0.2207]], "relaxed_in": "r²SCAN+rVV10", "starting_structure": "a calculated one from the Open Quantum Materials Database"}, "values": {"net_doping_per_cm3": [1e+18, 1e+19, 1e+20, 1e+21], "seebeck_coefficient_microvolt_per_K": {"300 K": [-316, -143, -99, -34], "600 K": [-469, -287, -172, -66], "900 K": [-584, -392, -230, -95]}, "seebeck_coefficient_with_scattering_by_density_of_states_microvolt_per_K": {"300 K": [-265, -89, 21, -17], "600 K": [-354, -164, -26, -33], "900 K": [-430, -237, -78, -42]}, "seebeck_coefficient_by_axis_microvolt_per_K": {"a": {"300 K": [-318, -144, -98, -34], "600 K": [-469, -287, -172, -67], "900 K": [-584, -392, -230, -95]}, "c": {"300 K": [-303, -132, -112, null], "600 K": [-464, -286, -182, null], "900 K": [-587, -396, -235, null]}}, "conductivity_over_relaxation_time_1e18_per_ohm_m_s": {"300 K": [0.14, 1.4, 11, 85], "600 K": [0.12, 1.2, 10, 83], "900 K": [0.11, 1.1, 9.8, 80]}, "conductivity_over_relaxation_time_by_axis_1e18_per_ohm_m_s": {"a": {"300 K": [0.19, 1.9, 15, 120], "600 K": [0.17, 1.7, 15, 110], "900 K": [0.15, 1.5, 14, 110]}, "c": {"300 K": [0.036, 0.32, 2.4, null], "600 K": [0.029, 0.28, 2.4, null], "900 K": [0.025, 0.25, 2.3, null]}}, "fermi_level_above_the_conduction_band_bottom_eV": {"300 K": [-0.03, 0.06, 0.21, 0.45], "600 K": [-0.13, 0.0, 0.17, 0.44], "900 K": [-0.27, -0.09, 0.12, 0.42]}, "conductivity_mass_in_electron_masses": {"300 K": [0.2, 0.21, 0.26, 0.33], "600 K": [0.23, 0.23, 0.27, 0.34], "900 K": [0.26, 0.27, 0.29, 0.35]}, "seebeck_mass_in_electron_masses": {"300 K": [0.25, 0.27, 0.76, 1.1], "600 K": [0.41, 0.46, 0.81, 1.1], "900 K": [0.67, 0.7, 0.89, 1.1]}, "highest_power_factor_over_relaxation_time_1e10_W_per_m_K2_s": {"300 K": 15, "600 K": 44, "900 K": 78}, "doping_at_that_power_factor_per_cm3": {"300 K": 3e+20, "600 K": 4e+20, "900 K": 5e+20}, "seebeck_coefficient_at_that_power_factor_microvolt_per_K": {"300 K": -74, "600 K": -109, "900 K": -130}, "with_a_coefficient_of_at_least_100_microvolt_per_K": {"highest_power_factor_over_relaxation_time_1e10_W_per_m_K2_s": {"300 K": 9.7}, "doping_at_that_power_factor_per_cm3": {"300 K": 9e+19}, "seebeck_coefficient_at_that_power_factor_microvolt_per_K": {"300 K": -100}}, "gap_of_these_bands_eV": 2.54}, "ground_state": {"method": "r²SCAN+rVV10", "program": "dft", "energy_above_hull_meV_per_atom": 48, "magnetic_order": "none"}, "notes_on_the_results": {"notes": ["The bands are r²SCAN's, corrected by a fit to HSE06's own levels at 42 k-points. Near the edges the fit misses a point that is left out of it by about 2 meV, on average.", "The bands have a gap of 2.54 eV, against a gap of 2.16 eV in r²SCAN with spin–orbit coupling.", "The sums count the calculated bands' states within 1.2 eV of the band edges, with BoltzTraP2's limit on the Fermi function's argument (fd._FD_XMAX) set to 60. For the second set, our script finds the mean squared velocity at each energy in bins of 0.005 meV, on up to eight randomly shifted k-meshes.", "BoltzTraP2 interpolated the bands from 294 k-points that symmetry leaves distinct, and misses further points near the edges by about 1 meV. The crystal's lattice planes lie up to 12.6 Å apart, so each k-point near a band edge was put on a line of 12 across the zone, at right angles to those planes. As a check, the sums were repeated with lines of half as many, and with a Fourier series that is smoother from one line to the next, each time with other random shifts. That changes the given tables of Seebeck coefficients and conductivities by 3% or less, with a coefficient's size taken as at least 86 μV/K and at most 500. Any that it changes by over 5%, or doesn't give, is null, as is an axis's coefficient wherever its conductivity is. So is any mass or power factor that rests on one, or itself changes by over 10%, or whose best doping isn't settled.", "The highest power factor is sought among the dopings of 10¹⁷ to 10²¹ per cm³ that give the coefficient the carriers' own sign, and leave the Fermi level within 0.5 eV of the gap. At 300 K its coefficient is under 100 μV/K in size, so the carriers' own conduction of heat would leave a poor thermoelectric.", "The remaining notes are on the crystal's structure and ground state.", "The crystal's relaxation began in space group Cmc2_1 with 8 atoms in the primitive cell, and ended within 0.03 Å of the higher symmetry of space group P6_3mc.", "Another structure of this formula, one from Alexandria in space group P6_3mc too but with its atoms arranged differently, lies 14 meV per atom below the crystal."]}, "run_times": {"this_property": ["r²SCAN single point, 2 runs (8 atoms): 9 s (42 k-points) and 18 s (225 k-points) on 4 vCPUs (AMD EPYC).", "r²SCAN single point with band energies, 2 runs (8 atoms, 42 k-points): 10 s (bands at 4 k-points) and 23 s (bands at 78 k-points) on 4 vCPUs (AMD EPYC).", "r²SCAN+SOC single point with band energies, 4 runs (8 atoms, 42 k-points): from 5 s (bands at 15 k-points) to 49 s (bands at 48 k-points) on 16 vCPUs, summing to 2.0 min.", "r²SCAN+SOC single point with band energies (8 atoms, 42 k-points, bands at 12 k-points): 52 s on 4 vCPUs (Intel Xeon).", "Gaussian-process model of a hybrid's correction to the bands, 3 runs: 1 s each on 4 vCPUs (AMD EPYC), summing to 3 s.", "HSE06+SOC single point with band energies, 2 runs (8 atoms, 32 k-points, light settings): 3.8 min (bands at 12 k-points) and 6.7 min (bands at 18 k-points) on 16 vCPUs (Intel Xeon).", "r²SCAN+SOC single point with band energies (8 atoms, 42 k-points, bands at 130 k-points): 54 s on 16 vCPUs (Intel Xeon).", "BoltzTraP2, band interpolation and Boltzmann transport, 3 runs (8 atoms, 14 bands): from 32 s to 48 s (both of those: 294 irreducible k-points) on 4 vCPUs (AMD EPYC), summing to 2.0 min.", "Together these used 3.8 vCPU-hours."]}}